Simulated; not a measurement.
{"formula": "V4GaAlN2", "space_group": "P-6m2", "property": "relaxed structure and formation energy", "method": {"name": "r²SCAN", "program": "dft", "known_error": "On magnetic metals in our tests, it missed measured formation enthalpies by 0.08 eV per atom and volumes by 2% on average. Its competing phases and elements may have used any of our builds. Put on one zero, their energies agreed within 0.13 meV per atom in nine of ten, but about one magnetic run in fifty ended in another state."}, "notes": ["A learned potential took the relaxation's first steps, and DFT finished it. No distortion of lower symmetry was looked for, except any that an order of spins or orbitals brings, so the crystal may be unstable against one.", "The hull is built from a list of measured and predicted phases of these elements, in the same method. Most of those were relaxed by a learned potential and then loosely by DFT, which in a few left the potential's cell as it was.", "In our tests the cohesive energies of 22 transition metals missed by 0.4 eV per atom on average, and a compound carries its elements' errors in proportion.", "The states at the Fermi level are averaged over about 0.1 eV.", "A label such as V1 counts that element's sites, in the structure's order.", "The formation energy is relative to bcc V, α-Ga, fcc Al and N₂ molecules.", "Our list of phases has no other structure of this formula, so none was compared.", "r²SCAN can give a metal moments that are too large, or that the real one lacks, and can choose the wrong order."], "caution": "Some of these results are doubtful; see the notes after them.", "structure": {"cell": {"a": 2.862, "c": 13.137}, "sites": [["V", "2g", 0, 0, 0.3348], ["V", "2h", "1/3", "2/3", 0.1614], ["Ga", "1a", 0, 0, 0], ["Al", "1d", "1/3", "2/3", 0.5], ["N", "2i", "2/3", "1/3", 0.2478]], "relaxed_in": "r²SCAN", "before_relaxation": {"source": "a calculated one, made by putting other elements into a structure from the Materials Project or the Crystallography Open Database and relaxing it with the learned potential PET-OMat", "space_group": "P-6m2", "cell": {"a": 2.917, "c": 12.86}, "sites": [["V", "2g", 0, 0, 0.3321], ["V", "2h", "1/3", "2/3", 0.1641], ["Ga", "1a", 0, 0, 0], ["Al", "1d", "1/3", "2/3", 0.5], ["N", "2i", "2/3", "1/3", 0.2475]]}}, "values": {"formation_energy_eV_per_atom": -0.88, "energy_above_hull_meV_per_atom": 46, "cohesive_energy_eV_per_atom": 5.22, "band_gap_eV": 0.0, "states_at_fermi_level_per_eV_per_atom": 0.56, "unenhanced_sommerfeld_coefficient_mJ_per_K2_per_mol_of_atoms": 1.33, "density_g_per_cm3": 5.86, "volume_Å3_per_atom": 11.64, "magnetic_order": "antiferromagnetic", "kind_of_order_is_decided_in_this_method": true, "net_moment_μB_per_formula_unit": 0.0, "dimensions_of_bonding": 3, "is_polar": false, "nearest_neighbours_Å": {"V–N": 2.0, "V–Ga": 2.69, "V–Al": 2.73}, "neighbours": {"V1": "3 N at 2.01 Å, 3 Al at 2.73 Å and 9 V (3 at 2.81 and 6 at 2.86 Å)", "V2": "3 N at 2.00 Å, 3 Ga at 2.69 Å and 9 V (3 at 2.81 and 6 at 2.86 Å)", "Ga": "6 V at 2.69 Å and 6 Ga at 2.86 Å [anticuboctahedron]", "Al": "6 V at 2.73 Å and 6 Al at 2.86 Å [anticuboctahedron]", "N": "6 V (3 at 2.00 and 3 at 2.01 Å) [NV₆ octahedron]"}, "lowest_mixture_of_other_formulas": [{"formula": "V2N", "space_group": "P-31m", "share_of_atoms": 0.338, "formation_energy_eV_per_atom": -1.094, "structure_is_from": "the Materials Project"}, {"formula": "AlN", "space_group": "P6_3mc", "share_of_atoms": 0.25, "formation_energy_eV_per_atom": -1.631, "structure_is_from": "the Materials Project"}, {"formula": "V10Ga6N", "space_group": "P-31m", "share_of_atoms": 0.212, "formation_energy_eV_per_atom": -0.439, "structure_is_from": "Alexandria"}, {"formula": "V3Ga", "space_group": "Fm-3m", "share_of_atoms": 0.2, "formation_energy_eV_per_atom": -0.278, "structure_is_from": "our own calculations"}], "energy_above_that_mixture_meV_per_atom": 46}, "notes_on_the_results": {"notes": ["Through its 3 N, each V shares edges with 3 V, and corners with 9 V (V–N–V 91 to 180°). That count leaves out Ga and Al.", "In its magnetic order, a distortion strains the crystal by up to 0.3%, which is averaged out in the structure that is given."]}, "run_times": {"relaxation_and_ground_state": ["r²SCAN single point, 21 runs: from 9 s (8 atoms, 432 k-points, spin-polarised, light settings) to 1.9 min (16 atoms, 288 k-points, spin-polarised, light settings) on 4 vCPUs, summing to 14 min.", "r²SCAN single point, 4 runs (16 atoms, spin-polarised): from 13 s (288 k-points, light settings) to 44 s (648 k-points) on 16 vCPUs, summing to 1.9 min.", "r²SCAN relaxation, 4 runs (8 atoms): from 15 s (507 k-points, 7 steps) to 58 s (1,296 k-points, 5 steps) on 4 vCPUs (Intel Xeon), summing to 2.0 min.", "r²SCAN relaxation (16 atoms, 216 k-points, spin-polarised, 6 steps): 5 s on one H100 GPU.", "r²SCAN relaxation (16 atoms, 240 k-points, spin-polarised, 6 steps): 60 s on 16 vCPUs (AMD EPYC).", "r²SCAN single point (16 atoms, 216 k-points, spin-polarised, light settings): 3.6 min on 4 vCPUs (AMD EPYC 9R45).", "r²SCAN single point with band energies (16 atoms, 648 k-points, bands at 234 k-points, spin-polarised): 82 s on 16 vCPUs (AMD EPYC).", "Together these used 2.4 vCPU-hours and 5 s of an H100."]}}